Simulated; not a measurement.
{"formula": "Sr2NiSbO6", "space_group": "C2/m", "property": "band gap", "method": {"name": "HSE06, without phonons or spin–orbit coupling", "program": "dft", "known_error": "In our tests on 44 magnetic insulators of 3d metals, HSE06 missed the measured gap, mostly an edge of absorption, by 0.7 eV on average, and was usually too wide."}, "notes": ["Those differ slightly, which adds to the error of any difference between the runs, and can by itself fail a check.", "The least direct gap is taken within one spin.", "HSE06's band edges were sought on its k-mesh, at points where the ground state's bands lie at or near their edges, and where its own levels pointed to a narrower gap. So a place that symmetry doesn't fix is usually taken from those bands, and is only rough.", "HSE06 can hold up moments and open a false gap in a compound that is really a metal, as many with one d electron or a mixed valence are.", "HSE06 with spin–orbit coupling isn't set up here for magnets.", "Spin–orbit coupling, which is left out, may change this gap.", "Coordinates of k are in the reciprocal axes of the conventional cell.", "The remaining notes are on the crystal's structure and ground state.", "r²SCAN+U can choose the wrong magnetic order, or give one to a crystal that really has none.", "With a U, an order of the d orbitals can distort a crystal far more than it really does."], "caution": "The crystal's structure or ground state is in some doubt; see the notes after the results.", "values": {"band_gap_eV": 0.96, "gap_type": "indirect", "valence_top_at": "Γ", "conduction_bottom_at": "near k = (0.95, 0.42, −0.42)", "least_direct_gap_eV": 1.5, "least_direct_gap_at": "near k = (1.08, 0.42, −0.42)", "band_gap_with_spin_orbit_eV": null, "sizes_of_the_largest_moments_within_atomic_spheres_μB": {"Ni": 1.03}}, "structure": {"cell": {"a": 9.695, "b": 5.475, "c": 5.525, "beta": 123.66}, "sites": [["Sr", "4i", 0.2525, 0, 0.7598], ["Ni", "2a", 0, 0, 0], ["Sb", "2d", 0, 0.5, 0.5], ["O", "4i", 0.2602, 0, 0.3102], ["O", "8j", 0.0299, 0.2466, 0.7842]], "relaxed_in": "r²SCAN+U (U = 2.4 eV on Ni)", "starting_structure": "a calculated one from the Open Quantum Materials Database"}, "ground_state": {"method": "r²SCAN+U", "program": "dft", "energy_above_hull_meV_per_atom": 41, "band_gap_eV": 0.0, "band_gap_with_spin_orbit_eV": 0.0, "magnetic_order": "ferromagnetic"}, "notes_on_the_results": {"notes": ["Both edges belong to the majority spin.", "The structure was relaxed as a metal's, since r²SCAN+U leaves it no gap.", "The remaining notes are on the crystal's structure and ground state.", "The crystal's relaxation began in space group Fm-3m with 10 atoms in the primitive cell, and didn't keep that symmetry.", "The crystal comes out as a metal with its U, which suits insulators: a U favours moments, and an order of charges or orbitals that would open a gap can be missed."]}, "run_times": {"this_property": ["HSE06 single point with band energies, 2 runs (10 atoms, 5×5×5 k-mesh, spin-polarised): 60 s (bands at 14 k-points) and 64 s (bands at 9 k-points) on 16 vCPUs (AMD EPYC).", "PBEsol+U single point, 2 runs (10 atoms, 3×3×3 k-mesh, spin-polarised): 7 s each on 4 vCPUs (AMD EPYC).", "PBEsol+U search for the lowest filling of the orbitals (10 atoms, 3×3×3 k-mesh, spin-polarised, light settings): 6 s on 4 vCPUs (AMD EPYC).", "HSE06 single point with band energies (10 atoms, 5×5×5 k-mesh, bands at 9 k-points, spin-polarised): 3.8 min on 16 vCPUs (AMD EPYC).", "Together these used 95 vCPU-minutes."]}}